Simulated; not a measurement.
{"formula": "BaCaTi2N4", "space_group": "P4mm", "property": "elastic stiffness", "method": {"name": "r²SCAN, from the stresses under small strains with the atoms relaxed, at 0 K", "program": "dft", "known_error": "In our tests of r²SCAN on semiconductors and insulators without moments, the bulk modulus was typically 6% from the measured one (167 crystals), and the shear modulus 4%, mostly too high (57)."}, "caution": "Some of these results are doubtful; see the notes after them.", "values": {"bulk_modulus_GPa": null, "shear_modulus_GPa": null, "young_modulus_GPa": null, "poisson_ratio": null, "elastically_stable": null, "elastic_constants_GPa": null, "density_g_per_cm3": 4.63}, "structure": {"cell": {"a": 3.898, "c": 7.773}, "sites": [["Ba", "1a", 0, 0, 0], ["Ca", "1b", 0.5, 0.5, 0.3236], ["Ti", "1a", 0, 0, 0.5742], ["Ti", "1b", 0.5, 0.5, 0.744], ["N", "1a", 0, 0, 0.3398], ["N", "1b", 0.5, 0.5, 0.979], ["N", "2c", 0.5, 0, 0.6577]], "relaxed_in": "r²SCAN", "starting_structure": "a calculated one from the Open Quantum Materials Database"}, "ground_state": {"method": "r²SCAN", "program": "dft", "energy_above_hull_meV_per_atom": 49, "magnetic_order": "none"}, "notes_on_the_results": {"notes": ["Two cells with opposite strains lie on average 0.06 meV per atom lower than they would if their stress were linear in the strain, so the stresses give no reliable elastic constants. That happens where the structure is a shallow saddle at 0 K, so that a small strain of either sign tips its atoms off their places.", "A linear fit to the stresses all the same gives, in GPa, C₁₁ = 186, C₁₂ = 150, C₁₃ = 79.2, C₃₃ = 142, C₄₄ = 2.1, C₆₆ = 129 (atoms relaxed under strains of about 1%, x along a and y in the plane of a and b). Hill's mean of those gives a bulk modulus of 121 GPa and a shear modulus of 22.6 GPa. These numbers may be far off, and don't count as results.", "The remaining notes are on the crystal's structure and ground state.", "At its size, the gap in r²SCAN is typically 20 to 40% too narrow, by our tests, and can be under half the real one."]}, "run_times": {"this_property": ["r²SCAN relaxation in a fixed cell for the elastic constants, 5 runs (8 atoms, 144 k-points): from 12 s (2 steps) to 47 s (6 steps) on 4 vCPUs, summing to 3.0 min."]}}